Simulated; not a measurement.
{"material": "Ni₅Ga₃ on InP(001)", "family": "metallic compounds on III–V and II–VI semiconductors", "design": {"semiconductor": "InP", "face": "(001)", "contact": "Ni5Ga3"}, "name": "Ni₅Ga₃ on InP(001)", "semiconductor": "InP", "semiconductor_face": "(001)", "contact": "Ni5Ga3", "contact_structure": "relaxed from COD 1523251", "contact_space_group": "Cmmm", "spin": "none, so any magnetic order is left out", "terminating_element": null, "segregated_element": null, "method": "Periodic cells of alternating semiconductor and contact, each with two interfaces and its own orientation of the contact, which takes the strain. The learned potential PET-MAD chose each cell's endings and arrangement. Our DFT code then relaxed all but the semiconductor's middle in r²SCAN (PAW, 480 eV). A barrier joins r²SCAN's Fermi level to the bulk's HSE06 band edges through the electrostatic potential in that middle, with spin–orbit coupling in the valence edge. It and the interface energy are means of the cell's two interfaces. The interface energy is against the bulk semiconductor and the strained contact, whose strain energy is the learned potential's, at the chemical potentials given, which are in the middle of any range that is left free, and against the pure element for any added atoms. That with no reservoir has each cell at the potentials that favour it least, of those that the two crystals allow. A relaxation has settled once its forces are under 0.12 eV/Å and the next step promises under 0.03 eV, or once they are under 0.35 eV/Å and two steps have gained under 0.03 eV.", "check_against_measurements": {"summary": "This method failed its comparison with measurements on such contacts. Against 47 published barriers of cleanly laid contacts on III–V crystals, nearly all pure metals and two on an antimony-covered face, it was 0.30 eV off (root mean square), and 0.19 eV too low on average. The difference between two contacts on one crystal was 0.22 eV off, which is worse than the 0.17 eV of predicting none, though the difference between two semiconductors under one metal did beat that. These compounds, the ordered alloys and interface energies are unchecked. So these values are this method's, and aren't known to be a real contact's.", "properties": {}}, "notes": ["every interface is clean and at 0 K; the search lets the outer 3 to 4 Å of each crystal mix, which for a reactive metal can take up most or all of the contact, as that may be only 11 Å thick", "the search is short and can miss the lowest arrangement, and the barriers have no image lowering or band bending", "the k-mesh is shifted to leave out the zone's centre, so states at a band's very edge aren't sampled; a negative barrier means that the Fermi level lies in the band, and its size is rough", "VASP supplied the band edges' small steps from the k-mesh to the true extrema, and the spin–orbit shift"], "caution": "Some of these results are doubtful; see the notes after them.", "electron_barrier_eV": 0.43, "hole_barrier_eV": 0.91, "hse06_band_gap_eV": 1.34, "interface_energy_J_per_m2": 0.74, "interface_energy_with_no_reservoir_J_per_m2": 1.12, "values_are": "means over the cells", "cells_without_a_result": 0, "barrier_standard_error_eV": 0.07, "barrier_standard_error_is": "from the 0.14 eV by which such a contact's cells usually scatter", "chemical_potentials_against_the_elements_eV": {"In": -0.38, "P": -0.38, "Ni": -0.29, "Ga": -0.48}, "cells": [{"contact_face": "(110)", "contact_strains_percent": [0.1, -5.8], "area_angstrom2": 104.6, "formula": "Ga45In48Ni84P54", "electron_barrier_eV": 0.43, "hole_barrier_eV": 0.9, "interface_energy_J_per_m2": 0.74, "k_mesh": [4, 2, 1], "largest_force_eV_per_angstrom": 0.048, "relaxation_settled": true, "thickest_mixed_layer_angstrom": 1.6, "contact_atoms": 129, "contact_atoms_over_3.6_angstrom_from_the_semiconductors": 75, "structure_from_the_learned_potential": {"lattice_angstrom": [[4.174, 4.174, 0.0], [-12.523, 12.523, 0.0], [1.209, -4.616, 38.297]], "species": ["Ni", "Ni", "Ni", "Ni", "Ni", "Ni", "Ga", "Ga", "Ga", "Ga", "Ga", "Ga", "Ni", "Ni", "Ni", "Ni", "Ni", "Ni", "Ni", "Ni", "Ni", "Ni", "P", "Ni", "P", "P", "Ni", "Ga", "Ga", "Ga", "Ni", "Ni", "Ni", "Ni", "P", "P", "P", "Ni", "In", "In", "In", "In", "In", "In", "P", "P", "P", "P", "P", "P", "In", "In", "In", "In", "In", "In", "P", "P", "P", "P", "P", "P", "In", "In", "In", "In", "In", "In", "P", "P", "P", "P", "P", "P", "In", "In", "In", "In", "In", "In", "P", "P", "P", "P", "P", "P", "In", "In", "In", "In", "In", "In", "P", "P", "P", "P", "P", "P", "In", "In", "In", "In", "In", "In", "P", "P", "P", "P", "P", "P", "In", "In", "In", "In", "In", "In", "P", "P", "P", "P", "P", "P", "In", "In", "In", "In", "In", "In", "Ni", "P", "P", "P", "P", "P", "P", "Ni", "Ni", "Ni", "Ni", "Ni", "Ni", "Ga", "Ga", "Ga", "Ga", "Ga", "Ga", "Ni", "Ni", "Ni", "Ni", "Ni", "Ni", "Ni", "Ni", "Ni", "Ni", "Ni", "Ni", "Ga", "Ga", "Ga", "Ga", "Ga", "Ga", "Ni", "Ni", "Ni", "Ni", "Ni", "Ni", "Ni", "Ni", "Ni", "Ni", "Ni", "Ni", "Ga", "Ga", "Ga", "Ga", "Ga", "Ga", "Ni", "Ni", "Ni", "Ni", "Ni", "Ni", "Ga", "Ga", "Ga", "Ga", "Ga", "Ga", "Ni", "Ni", "Ni", "Ni", "Ni", "Ni", "Ni", "Ni", "Ni", "Ni", "Ni", "Ni", "Ga", "Ga", "Ga", "Ga", "Ga", "Ga", "Ni", "Ni", "Ni", "Ni", "Ni", "Ni", "Ni", "Ni", "Ni", "Ni", "Ni", "Ni", "Ga", "Ga", "Ga", "Ga", "Ga", "Ga"], "cartesian_positions_angstrom": [[2.0, 2.453, -15.273], [-1.531, 3.222, -15.242], [-0.855, 8.077, -15.222], [-7.554, 9.386, -15.132], [-7.0, 14.315, -15.134], [-4.459, 8.841, -15.026], [2.273, 4.923, -15.06], [-7.224, 11.788, -14.887], [-1.189, 5.574, -15.023], [-4.784, 6.304, -14.959], [-3.938, 11.13, -14.944], [-10.816, 12.511, -14.914], [0.031, 1.681, -13.974], [-2.839, 7.264, -13.968], [-8.741, 15.93, -13.903], [-3.125, 4.77, -13.838], [0.49, 4.034, -13.821], [0.69, 6.531, -13.79], [-8.819, 13.33, -13.698], [-9.164, 10.723, -13.736], [-2.425, 9.581, -13.594], [-6.306, 7.84, -13.397], [-8.286, 8.744, -13.049], [-6.247, 12.726, -12.78], [-0.815, 8.178, -12.943], [-4.33, 8.54, -12.806], [-6.826, 10.313, -12.785], [2.006, 2.336, -12.76], [-1.513, 3.334, -12.748], [-7.124, 14.85, -12.664], [-1.408, 6.073, -12.571], [2.372, 5.116, -12.441], [-4.319, 10.735, -12.435], [-4.478, 6.294, -12.398], [0.298, 0.463, -12.166], [-8.19, 11.907, -12.118], [0.255, 5.006, -11.847], [-10.17, 12.596, -11.417], [-2.233, 10.497, -10.693], [-2.77, 6.304, -10.451], [-5.868, 10.434, -10.396], [-9.618, 14.82, -10.112], [-2.056, 2.044, -10.149], [-6.734, 14.453, -10.029], [-2.204, 8.404, -9.03], [-10.332, 12.548, -8.934], [-6.266, 8.321, -8.977], [-2.196, 4.244, -8.887], [-6.172, 12.376, -8.76], [2.106, 4.204, -8.634], [-4.068, 12.513, -7.366], [-8.31, 12.455, -7.362], [-0.15, 8.356, -7.452], [-4.203, 8.347, -7.444], [4.293, 4.213, -7.338], [-0.108, 4.206, -7.352], [-8.341, 10.399, -5.874], [-8.326, 14.595, -5.918], [-4.189, 6.262, -5.941], [-4.168, 10.406, -5.912], [0.004, 2.12, -5.882], [-0.026, 6.302, -5.916], [-6.262, 6.262, -4.428], [-6.262, 10.436, -4.428], [2.087, 6.262, -4.428], [-2.087, 6.262, -4.428], [-6.262, 14.611, -4.428], [-10.436, 14.611, -4.428], [-6.262, 8.349, -2.952], [-6.262, 12.524, -2.952], [-2.087, 4.174, -2.952], [-2.087, 8.349, -2.952], [-10.436, 12.524, -2.952], [2.087, 4.174, -2.952], [0.0, 8.349, -1.476], [-4.174, 8.349, -1.476], [4.174, 4.174, -1.476], [0.0, 4.174, -1.476], [-4.174, 12.524, -1.476], [-8.349, 12.524, -1.476], [-4.174, 6.262, 0.0], [-4.174, 10.436, 0.0], [0.0, 2.087, 0.0], [0.0, 6.262, 0.0], [-8.349, 10.436, 0.0], [-8.349, 14.611, 0.0], [2.087, 6.262, 1.476], [-2.087, 6.262, 1.476], [-6.262, 14.611, 1.476], [-10.436, 14.611, 1.476], [-2.087, 10.436, 1.476], [-6.262, 10.436, 1.476], [-2.087, 4.174, 2.952], [-2.087, 8.349, 2.952], [-10.436, 12.524, 2.952], [2.087, 4.174, 2.952], [-6.262, 8.349, 2.952], [-6.262, 12.524, 2.952], [4.174, 4.174, 4.428], [0.0, 4.174, 4.428], [-4.174, 12.524, 4.428], [-8.349, 12.524, 4.428], [0.0, 8.349, 4.428], [-4.174, 8.349, 4.428], [0.03, 2.077, 5.911], [-0.082, 6.252, 5.849], [-8.396, 10.46, 5.95], [-8.292, 14.62, 5.946], [-4.161, 6.252, 5.892], [-4.158, 10.433, 5.91], [-6.264, 14.738, 7.548], [-10.383, 14.592, 7.408], [-2.053, 10.337, 7.365], [-6.264, 10.484, 7.346], [2.016, 6.253, 7.234], [-2.107, 6.219, 7.409], [-6.188, 8.321, 8.706], [1.938, 4.213, 8.745], [-2.24, 4.08, 8.783], [-1.999, 8.272, 8.914], [-6.21, 12.548, 8.895], [-10.44, 12.673, 9.116], [-0.139, 3.65, 10.176], [-4.164, 8.284, 10.251], [-0.358, 0.704, 10.289], [-8.204, 8.287, 10.235], [-8.158, 12.666, 10.551], [0.032, 8.038, 10.53], [-10.602, 13.09, 11.557], [-4.025, 10.38, 11.768], [-7.625, 10.257, 11.875], [-0.963, 5.619, 11.868], [-6.982, 15.05, 11.92], [-4.553, 6.249, 11.901], [2.127, 2.885, 11.933], [0.561, 4.262, 12.726], [-2.928, 5.034, 12.717], [-8.59, 16.233, 12.77], [-9.231, 11.303, 12.849], [-2.258, 9.97, 12.892], [-5.79, 10.589, 12.939], [0.99, 6.811, 12.999], [0.03, 1.898, 13.02], [-5.44, 13.013, 13.185], [-2.572, 7.576, 13.136], [-8.875, 13.69, 13.203], [-6.114, 8.208, 13.218], [-0.976, 5.941, 14.087], [-4.483, 6.649, 14.159], [-6.992, 14.606, 14.226], [-10.85, 12.871, 14.186], [-7.711, 9.759, 14.249], [-3.872, 11.485, 14.244], [2.021, 2.786, 14.21], [2.39, 5.244, 14.207], [-1.392, 3.506, 14.208], [-7.325, 12.173, 14.307], [-0.657, 8.393, 14.237], [-4.169, 9.09, 14.295], [-2.914, 5.114, 15.297], [-8.573, 16.201, 15.353], [-9.255, 11.346, 15.405], [0.503, 4.389, 15.342], [-2.236, 9.979, 15.382], [-5.766, 10.649, 15.442], [0.128, 1.887, 15.574], [0.847, 6.786, 15.557], [-2.609, 7.486, 15.597], [-8.926, 13.726, 15.647], [-6.122, 8.178, 15.645], [-5.412, 13.031, 15.675], [-7.347, 11.96, 16.853], [-3.85, 11.262, 16.825], [-10.865, 12.646, 16.775], [-1.075, 5.701, 16.725], [2.369, 4.991, 16.775], [-4.532, 6.402, 16.744], [-7.011, 14.392, 16.813], [-7.684, 9.536, 16.843], [2.006, 2.563, 16.791], [-0.709, 8.149, 16.758], [-1.435, 3.256, 16.756], [-4.199, 8.837, 16.802], [-9.279, 10.874, 18.008], [-5.765, 10.19, 18.025], [-8.612, 15.736, 17.971], [-2.996, 4.624, 17.929], [0.436, 3.92, 17.972], [-2.29, 9.498, 17.962], [-5.434, 12.577, 18.264], [-6.129, 7.711, 18.234], [-8.965, 13.26, 18.216], [0.788, 6.312, 18.163], [0.068, 1.43, 18.2], [-2.661, 7.016, 18.178], [-7.352, 11.736, 19.384], [-3.848, 11.048, 19.4], [-10.885, 12.418, 19.336], [-1.123, 5.468, 19.307], [2.331, 4.763, 19.329], [-4.568, 6.175, 19.305], [-7.039, 14.166, 19.353], [-7.672, 9.305, 19.399], [1.976, 2.329, 19.335], [-0.753, 7.909, 19.304], [-1.492, 3.027, 19.33], [-4.203, 8.611, 19.362], [-9.275, 10.884, 20.491], [-5.741, 10.204, 20.549], [-8.634, 15.763, 20.47], [-3.03, 4.628, 20.43], [0.412, 3.91, 20.475], [-2.282, 9.51, 20.485], [-5.42, 12.59, 20.765], [-6.086, 7.724, 20.766], [-8.99, 13.283, 20.694], [0.758, 6.277, 20.666], [0.037, 1.457, 20.718], [-2.676, 7.026, 20.692], [-7.376, 11.501, 21.898], [-3.813, 10.789, 21.994], [-10.914, 12.188, 21.874], [-1.209, 5.221, 21.9], [2.276, 4.566, 21.892], [-4.556, 5.963, 21.872], [-7.07, 13.927, 21.848], [-7.672, 9.041, 21.958], [1.947, 2.114, 21.887], [-0.757, 7.655, 21.825], [-1.594, 2.83, 21.898], [-4.17, 8.398, 21.981]]}, "structure_relaxed_in_r2scan": {"lattice_angstrom": [[4.174, 4.174, 0.0], [-12.523, 12.523, 0.0], [1.205, -4.6, 38.339]], "species": ["Ni", "Ni", "Ni", "Ni", "Ni", "Ni", "Ga", "Ga", "Ga", "Ga", "Ga", "Ga", "Ni", "Ni", "Ni", "Ni", "Ni", "Ni", "Ni", "Ni", "Ni", "Ni", "P", "Ni", "P", "P", "Ni", "Ga", "Ga", "Ga", "Ni", "Ni", "Ni", "Ni", "P", "P", "P", "Ni", "In", "In", "In", "In", "In", "In", "P", "P", "P", "P", "P", "P", "In", "In", "In", "In", "In", "In", "P", "P", "P", "P", "P", "P", "In", "In", "In", "In", "In", "In", "P", "P", "P", "P", "P", "P", "In", "In", "In", "In", "In", "In", "P", "P", "P", "P", "P", "P", "In", "In", "In", "In", "In", "In", "P", "P", "P", "P", "P", "P", "In", "In", "In", "In", "In", "In", "P", "P", "P", "P", "P", "P", "In", "In", "In", "In", "In", "In", "P", "P", "P", "P", "P", "P", "In", "In", "In", "In", "In", "In", "Ni", "P", "P", "P", "P", "P", "P", "Ni", "Ni", "Ni", "Ni", "Ni", "Ni", "Ga", "Ga", "Ga", "Ga", "Ga", "Ga", "Ni", "Ni", "Ni", "Ni", "Ni", "Ni", "Ni", "Ni", "Ni", "Ni", "Ni", "Ni", "Ga", "Ga", "Ga", "Ga", "Ga", "Ga", "Ni", "Ni", "Ni", "Ni", "Ni", "Ni", "Ni", "Ni", "Ni", "Ni", "Ni", "Ni", "Ga", "Ga", "Ga", "Ga", "Ga", "Ga", "Ni", "Ni", "Ni", "Ni", "Ni", "Ni", "Ga", "Ga", "Ga", "Ga", "Ga", "Ga", "Ni", "Ni", "Ni", "Ni", "Ni", "Ni", "Ni", "Ni", "Ni", "Ni", "Ni", "Ni", "Ga", "Ga", "Ga", "Ga", "Ga", "Ga", "Ni", "Ni", "Ni", "Ni", "Ni", "Ni", "Ni", "Ni", "Ni", "Ni", "Ni", "Ni", "Ga", "Ga", "Ga", "Ga", "Ga", "Ga"], "cartesian_positions_angstrom": [[1.995, 2.451, -15.302], [-1.519, 3.224, -15.261], [-0.848, 8.08, -15.234], [-7.549, 9.381, -15.145], [-6.999, 14.314, -15.135], [-4.435, 8.853, -15.035], [2.278, 4.919, -15.056], [-7.197, 11.775, -14.864], [-1.183, 5.571, -15.01], [-4.791, 6.31, -14.936], [-3.94, 11.139, -14.929], [-10.807, 12.503, -14.914], [0.049, 1.655, -13.997], [-2.828, 7.277, -13.984], [-8.749, 15.908, -13.917], [-3.122, 4.792, -13.838], [0.536, 4.008, -13.796], [0.688, 6.528, -13.788], [-8.819, 13.311, -13.686], [-9.147, 10.727, -13.75], [-2.423, 9.578, -13.535], [-6.282, 7.842, -13.413], [-8.285, 8.733, -13.05], [-6.247, 12.691, -12.732], [-0.8, 8.182, -12.956], [-4.324, 8.551, -12.804], [-6.84, 10.308, -12.785], [2.007, 2.293, -12.745], [-1.502, 3.359, -12.783], [-7.095, 14.852, -12.661], [-1.401, 6.114, -12.55], [2.381, 5.21, -12.438], [-4.348, 10.729, -12.421], [-4.449, 6.329, -12.386], [0.264, 0.402, -12.177], [-8.205, 11.907, -12.1], [0.268, 5.015, -11.842], [-10.178, 12.632, -11.41], [-2.241, 10.525, -10.719], [-2.753, 6.317, -10.422], [-5.872, 10.438, -10.389], [-9.606, 14.82, -10.105], [-2.062, 2.027, -10.128], [-6.747, 14.461, -10.026], [-2.194, 8.43, -9.035], [-10.347, 12.548, -8.92], [-6.268, 8.32, -8.981], [-2.199, 4.237, -8.898], [-6.164, 12.388, -8.762], [2.085, 4.185, -8.629], [-4.063, 12.517, -7.361], [-8.31, 12.452, -7.369], [-0.148, 8.35, -7.452], [-4.199, 8.349, -7.45], [4.279, 4.207, -7.334], [-0.124, 4.202, -7.345], [-8.343, 10.406, -5.871], [-8.327, 14.588, -5.913], [-4.188, 6.26, -5.94], [-4.168, 10.41, -5.909], [0.0, 2.114, -5.88], [-0.027, 6.3, -5.91], [-6.262, 6.262, -4.428], [-6.262, 10.436, -4.428], [2.087, 6.262, -4.428], [-2.087, 6.262, -4.428], [-6.262, 14.611, -4.428], [-10.436, 14.611, -4.428], [-6.262, 8.349, -2.952], [-6.262, 12.524, -2.952], [-2.087, 4.174, -2.952], [-2.087, 8.349, -2.952], [-10.436, 12.524, -2.952], [2.087, 4.174, -2.952], [0.0, 8.349, -1.476], [-4.174, 8.349, -1.476], [4.174, 4.174, -1.476], [0.0, 4.174, -1.476], [-4.174, 12.524, -1.476], [-8.349, 12.524, -1.476], [-4.174, 6.262, 0.0], [-4.174, 10.436, 0.0], [0.0, 2.087, 0.0], [0.0, 6.262, 0.0], [-8.349, 10.436, 0.0], [-8.349, 14.611, 0.0], [2.087, 6.262, 1.476], [-2.087, 6.262, 1.476], [-6.262, 14.611, 1.476], [-10.436, 14.611, 1.476], [-2.087, 10.436, 1.476], [-6.262, 10.436, 1.476], [-2.087, 4.174, 2.952], [-2.087, 8.349, 2.952], [-10.436, 12.524, 2.952], [2.087, 4.174, 2.952], [-6.262, 8.349, 2.952], [-6.262, 12.524, 2.952], [4.174, 4.174, 4.428], [0.0, 4.174, 4.428], [-4.174, 12.524, 4.428], [-8.349, 12.524, 4.428], [0.0, 8.349, 4.428], [-4.174, 8.349, 4.428], [0.028, 2.078, 5.903], [-0.078, 6.254, 5.851], [-8.398, 10.455, 5.939], [-8.297, 14.616, 5.933], [-4.162, 6.252, 5.887], [-4.16, 10.43, 5.901], [-6.268, 14.723, 7.534], [-10.382, 14.581, 7.403], [-2.058, 10.33, 7.354], [-6.269, 10.479, 7.335], [2.022, 6.246, 7.242], [-2.108, 6.213, 7.403], [-6.196, 8.314, 8.694], [1.935, 4.199, 8.743], [-2.23, 4.079, 8.787], [-2.002, 8.266, 8.908], [-6.21, 12.536, 8.892], [-10.446, 12.646, 9.09], [-0.137, 3.612, 10.178], [-4.175, 8.25, 10.22], [-0.343, 0.696, 10.267], [-8.201, 8.252, 10.224], [-8.18, 12.639, 10.522], [0.033, 8.042, 10.522], [-10.613, 13.03, 11.58], [-4.035, 10.333, 11.738], [-7.617, 10.236, 11.827], [-0.929, 5.654, 11.844], [-6.998, 14.994, 11.898], [-4.572, 6.231, 11.884], [2.14, 2.87, 11.902], [0.564, 4.25, 12.708], [-2.911, 5.047, 12.688], [-8.573, 16.223, 12.761], [-9.243, 11.258, 12.828], [-2.27, 9.972, 12.876], [-5.792, 10.574, 12.91], [0.994, 6.826, 13.0], [0.047, 1.885, 12.998], [-5.449, 12.994, 13.172], [-2.557, 7.583, 13.126], [-8.881, 13.671, 13.182], [-6.11, 8.212, 13.223], [-0.96, 5.937, 14.084], [-4.475, 6.65, 14.142], [-6.996, 14.597, 14.221], [-10.841, 12.869, 14.218], [-7.719, 9.761, 14.231], [-3.876, 11.483, 14.237], [2.025, 2.784, 14.196], [2.396, 5.242, 14.195], [-1.372, 3.494, 14.202], [-7.337, 12.165, 14.308], [-0.649, 8.393, 14.253], [-4.153, 9.083, 14.308], [-2.896, 5.111, 15.271], [-8.576, 16.205, 15.343], [-9.261, 11.349, 15.397], [0.512, 4.394, 15.335], [-2.227, 9.99, 15.373], [-5.761, 10.65, 15.425], [0.133, 1.881, 15.578], [0.856, 6.783, 15.57], [-2.598, 7.481, 15.603], [-8.93, 13.729, 15.653], [-6.117, 8.179, 15.641], [-5.412, 13.029, 15.673], [-7.344, 11.963, 16.853], [-3.846, 11.267, 16.828], [-10.866, 12.652, 16.794], [-1.072, 5.704, 16.728], [2.372, 4.999, 16.779], [-4.519, 6.404, 16.741], [-7.009, 14.397, 16.807], [-7.684, 9.537, 16.838], [2.005, 2.573, 16.788], [-0.702, 8.156, 16.764], [-1.425, 3.265, 16.756], [-4.196, 8.839, 16.807], [-9.276, 10.874, 18.022], [-5.765, 10.191, 18.037], [-8.612, 15.741, 17.982], [-2.991, 4.627, 17.943], [0.439, 3.927, 17.994], [-2.29, 9.501, 17.975], [-5.434, 12.574, 18.278], [-6.125, 7.71, 18.251], [-8.961, 13.26, 18.234], [0.792, 6.314, 18.18], [0.068, 1.433, 18.223], [-2.656, 7.019, 18.201], [-7.35, 11.741, 19.396], [-3.847, 11.059, 19.413], [-10.881, 12.422, 19.353], [-1.118, 5.477, 19.317], [2.338, 4.77, 19.345], [-4.562, 6.177, 19.306], [-7.036, 14.176, 19.362], [-7.669, 9.312, 19.408], [1.98, 2.339, 19.343], [-0.745, 7.92, 19.32], [-1.492, 3.04, 19.348], [-4.199, 8.622, 19.384], [-9.272, 10.905, 20.516], [-5.74, 10.228, 20.579], [-8.631, 15.785, 20.49], [-3.027, 4.657, 20.454], [0.414, 3.927, 20.496], [-2.274, 9.53, 20.512], [-5.411, 12.61, 20.778], [-6.082, 7.747, 20.782], [-8.989, 13.304, 20.711], [0.76, 6.29, 20.681], [0.047, 1.477, 20.743], [-2.666, 7.054, 20.716], [-7.379, 11.52, 21.919], [-3.807, 10.804, 22.014], [-10.914, 12.209, 21.913], [-1.204, 5.233, 21.933], [2.277, 4.582, 21.914], [-4.554, 5.999, 21.874], [-7.069, 13.932, 21.868], [-7.669, 9.05, 21.999], [1.952, 2.128, 21.926], [-0.744, 7.67, 21.87], [-1.595, 2.837, 21.928], [-4.169, 8.415, 22.029]]}}, {"contact_face": "(110)", "contact_strains_percent": [1.3, -7.0], "area_angstrom2": 104.6, "formula": "Ga47In48Ni85P54", "electron_barrier_eV": 0.41, "hole_barrier_eV": 0.93, "interface_energy_J_per_m2": 0.7, "k_mesh": [4, 2, 1], "largest_force_eV_per_angstrom": 0.043, "relaxation_settled": true, "thickest_mixed_layer_angstrom": 1.6, "contact_atoms": 132, "contact_atoms_over_3.6_angstrom_from_the_semiconductors": 78, "structure_from_the_learned_potential": {"lattice_angstrom": [[8.349, 0.0, 0.0], [0.0, 12.523, 0.0], [-1.05, -4.333, 38.949]], "species": ["Ni", "Ni", "Ni", "Ni", "Ni", "Ni", "Ga", "Ga", "Ga", "Ga", "Ga", "Ga", "Ni", "Ni", "Ni", "Ni", "Ni", "Ni", "Ni", "Ni", "Ni", "Ni", "Ni", "Ni", "P", "Ga", "Ga", "Ga", "Ga", "Ga", "Ni", "Ni", "Ni", "Ni", "Ni", "P", "P", "Ni", "P", "P", "P", "Ni", "In", "In", "In", "In", "In", "In", "P", "P", "P", "P", "P", "P", "In", "In", "In", "In", "In", "In", "P", "P", "P", "P", "P", "P", "In", "In", "In", "In", "In", "In", "P", "P", "P", "P", "P", "P", "In", "In", "In", "In", "In", "In", "P", "P", "P", "P", "P", "P", "In", "In", "In", "In", "In", "In", "P", "P", "P", "P", "P", "P", "In", "In", "In", "In", "In", "In", "P", "P", "P", "P", "P", "P", "In", "In", "In", "In", "In", "In", "P", "P", "P", "P", "P", "P", "In", "In", "In", "In", "In", "In", "P", "P", "P", "P", "P", "P", "Ni", "Ni", "Ni", "Ni", "Ni", "Ni", "Ga", "Ga", "Ga", "Ga", "Ga", "Ga", "Ni", "Ni", "Ni", "Ni", "Ni", "Ni", "Ni", "Ni", "Ni", "Ni", "Ni", "Ni", "Ga", "Ga", "Ga", "Ga", "Ga", "Ga", "Ni", "Ni", "Ni", "Ni", "Ni", "Ni", "Ga", "Ga", "Ga", "Ga", "Ga", "Ga", "Ni", "Ni", "Ni", "Ni", "Ni", "Ni", "Ni", "Ni", "Ni", "Ni", "Ni", "Ni", "Ga", "Ga", "Ga", "Ga", "Ga", "Ga", "Ni", "Ni", "Ni", "Ni", "Ni", "Ni", "Ni", "Ni", "Ni", "Ni", "Ni", "Ni", "Ga", "Ga", "Ga", "Ga", "Ga", "Ga", "Ni", "Ni", "Ni", "Ni", "Ni", "Ni", "Ga", "Ga", "Ga", "Ga", "Ga", "Ga", "Ni", "Ni", "Ni", "Ni", "Ni", "Ni"], "cartesian_positions_angstrom": [[1.603, 3.568, -15.765], [7.12, 5.618, -15.77], [4.398, 1.454, -15.751], [7.12, 11.88, -15.706], [1.587, 9.778, -15.703], [4.405, 7.704, -15.656], [0.162, 7.674, -15.535], [0.154, 1.364, -15.521], [5.749, 3.457, -15.53], [2.909, 11.846, -15.503], [2.949, 5.597, -15.476], [5.673, 9.725, -15.409], [2.28, 1.558, -14.537], [7.789, 9.794, -14.411], [0.822, 5.584, -14.407], [3.694, 3.572, -14.39], [2.22, 7.664, -14.338], [0.822, 11.846, -14.318], [4.987, 11.891, -14.287], [7.922, 3.42, -14.3], [6.443, 1.398, -14.268], [5.074, 5.661, -14.219], [3.593, 9.799, -14.138], [6.618, 7.597, -14.061], [7.168, 5.418, -13.532], [4.324, 1.495, -13.201], [1.474, 9.663, -13.181], [4.324, 7.736, -13.162], [7.047, 11.884, -13.168], [1.637, 3.724, -13.142], [2.856, 12.205, -13.043], [5.888, 3.65, -12.983], [2.825, 5.777, -12.861], [5.811, 9.78, -12.84], [1.156, 1.544, -12.424], [7.676, 8.711, -12.414], [7.418, 2.124, -12.428], [0.1, 6.702, -12.362], [3.99, 10.675, -12.092], [0.832, 11.963, -12.038], [4.678, 5.223, -11.956], [3.628, 3.301, -11.884], [1.787, 6.171, -10.512], [6.696, 6.208, -10.442], [5.661, 2.315, -10.406], [6.202, 10.372, -10.368], [2.13, 10.389, -10.233], [2.287, 2.012, -10.186], [6.234, 0.06, -9.04], [2.058, 8.231, -8.9], [6.226, 8.289, -8.903], [2.063, 4.203, -8.838], [6.321, 4.212, -8.808], [2.145, 12.476, -8.732], [4.272, 12.516, -7.343], [4.188, 4.244, -7.397], [4.15, 8.328, -7.403], [-0.062, 12.529, -7.435], [0.021, 4.142, -7.323], [-0.037, 8.345, -7.397], [4.19, 2.119, -5.926], [4.171, 6.284, -5.887], [4.188, 10.412, -5.912], [-0.003, 2.043, -5.894], [-0.003, 6.269, -5.9], [-0.013, 10.441, -5.937], [6.262, 10.436, -4.428], [6.262, 2.087, -4.428], [6.262, 6.262, -4.428], [2.087, 10.436, -4.428], [2.087, 2.087, -4.428], [2.087, 6.262, -4.428], [6.262, 0.0, -2.952], [6.262, 4.174, -2.952], [6.262, 8.349, -2.952], [2.087, 0.0, -2.952], [2.087, 4.174, -2.952], [2.087, 8.349, -2.952], [0.0, 8.349, -1.476], [0.0, 12.524, -1.476], [0.0, 4.174, -1.476], [4.174, 8.349, -1.476], [4.174, 12.524, -1.476], [4.174, 4.174, -1.476], [0.0, 10.436, 0.0], [0.0, 2.087, 0.0], [0.0, 6.262, 0.0], [4.174, 10.436, 0.0], [4.174, 2.087, 0.0], [4.174, 6.262, 0.0], [2.087, 6.262, 1.476], [2.087, 10.436, 1.476], [2.087, 2.087, 1.476], [6.262, 6.262, 1.476], [6.262, 10.436, 1.476], [6.262, 2.087, 1.476], [2.087, 8.349, 2.952], [2.087, 0.0, 2.952], [2.087, 4.174, 2.952], [6.262, 8.349, 2.952], [6.262, 0.0, 2.952], [6.262, 4.174, 2.952], [4.174, 4.174, 4.428], [4.174, 8.349, 4.428], [4.174, 12.524, 4.428], [0.0, 4.174, 4.428], [0.0, 8.349, 4.428], [0.0, 0.0, 4.428], [4.2, 6.252, 5.921], [4.162, 10.439, 5.863], [4.232, 2.09, 5.932], [0.017, 6.266, 5.912], [-0.047, 10.43, 5.936], [-0.035, 2.09, 5.893], [6.305, 2.086, 7.483], [6.298, 6.284, 7.408], [6.172, 10.453, 7.407], [2.075, 2.057, 7.288], [2.1, 6.27, 7.387], [2.104, 10.412, 7.33], [2.009, -0.004, 8.761], [2.126, 4.112, 8.792], [2.082, 8.354, 8.853], [6.083, 8.35, 8.887], [6.265, 12.504, 8.959], [6.481, 4.229, 8.952], [8.257, 8.923, 10.126], [4.265, 4.189, 10.156], [4.051, 0.172, 10.259], [0.058, 11.881, 10.369], [4.038, 8.299, 10.557], [0.271, 4.136, 10.554], [3.069, 5.939, 11.867], [4.611, 2.259, 11.89], [8.324, 1.66, 11.918], [5.812, 10.324, 11.983], [8.106, 7.473, 12.269], [2.837, 11.526, 12.352], [1.042, 5.808, 12.65], [3.897, 9.704, 12.746], [3.75, 4.064, 12.819], [0.95, 12.444, 12.852], [6.268, 8.331, 12.958], [6.464, 2.001, 12.962], [2.333, 2.026, 13.118], [8.0, 10.434, 13.153], [5.205, 6.19, 13.166], [2.272, 8.117, 13.17], [7.844, 4.088, 13.192], [5.193, 12.451, 13.213], [1.788, 10.33, 14.152], [7.287, 6.235, 14.17], [3.082, 6.102, 14.2], [0.252, 2.003, 14.216], [0.236, 8.358, 14.244], [5.854, 10.385, 14.303], [3.085, 12.478, 14.31], [4.41, 2.05, 14.301], [5.818, 4.148, 14.315], [1.668, 4.043, 14.344], [7.25, 12.461, 14.383], [4.4, 8.174, 14.5], [1.002, 6.21, 15.378], [1.011, 12.453, 15.444], [3.79, 10.38, 15.461], [6.538, 2.064, 15.457], [3.763, 4.115, 15.471], [6.552, 8.303, 15.482], [7.947, 10.351, 15.678], [7.903, 4.093, 15.668], [2.312, 1.982, 15.675], [2.31, 8.232, 15.687], [5.14, 6.139, 15.705], [5.124, 12.44, 15.704], [7.128, 12.266, 16.889], [7.138, 5.998, 16.868], [4.315, 1.834, 16.872], [1.573, 10.162, 16.866], [4.326, 8.079, 16.93], [1.543, 3.916, 16.886], [5.739, 10.175, 16.87], [5.725, 3.91, 16.9], [2.945, 12.252, 16.884], [0.156, 8.068, 16.863], [2.928, 5.991, 16.842], [0.146, 1.822, 16.844], [0.77, 12.073, 18.074], [0.76, 5.822, 18.096], [6.312, 1.656, 18.072], [3.55, 10.01, 18.091], [6.334, 7.901, 18.09], [3.539, 3.746, 18.092], [7.695, 9.947, 18.291], [7.679, 3.695, 18.304], [4.902, 12.052, 18.306], [2.107, 7.863, 18.302], [4.898, 5.783, 18.305], [2.103, 1.608, 18.287], [7.007, 12.071, 19.439], [7.007, 5.81, 19.466], [4.209, 1.649, 19.443], [1.449, 9.982, 19.449], [4.214, 7.9, 19.455], [1.435, 3.723, 19.458], [5.617, 9.986, 19.44], [5.611, 3.733, 19.467], [2.835, 12.079, 19.455], [0.048, 7.892, 19.458], [2.825, 5.81, 19.453], [0.036, 1.636, 19.428], [0.762, 12.108, 20.587], [0.765, 5.834, 20.624], [6.318, 1.679, 20.59], [3.558, 10.022, 20.603], [6.319, 7.922, 20.603], [3.543, 3.765, 20.611], [7.68, 9.964, 20.791], [7.69, 3.712, 20.829], [4.91, 12.078, 20.828], [2.115, 7.87, 20.825], [4.887, 5.808, 20.824], [2.102, 1.632, 20.801], [6.909, 11.882, 22.006], [6.874, 5.632, 22.028], [4.079, 1.471, 22.014], [1.331, 9.81, 21.971], [4.096, 7.707, 22.04], [1.352, 3.54, 22.047], [5.519, 9.793, 22.017], [5.493, 3.57, 22.06], [2.724, 11.91, 22.018], [8.269, 7.706, 22.039], [2.726, 5.62, 22.081], [8.286, 1.466, 21.996]]}, "structure_relaxed_in_r2scan": {"lattice_angstrom": [[8.349, 0.0, 0.0], [0.0, 12.523, 0.0], [-1.067, -4.336, 38.988]], "species": ["Ni", "Ni", "Ni", "Ni", "Ni", "Ni", "Ga", "Ga", "Ga", "Ga", "Ga", "Ga", "Ni", "Ni", "Ni", "Ni", "Ni", "Ni", "Ni", "Ni", "Ni", "Ni", "Ni", "Ni", "P", "Ga", "Ga", "Ga", "Ga", "Ga", "Ni", "Ni", "Ni", "Ni", "Ni", "P", "P", "Ni", "P", "P", "P", "Ni", "In", "In", "In", "In", "In", "In", "P", "P", "P", "P", "P", "P", "In", "In", "In", "In", "In", "In", "P", "P", "P", "P", "P", "P", "In", "In", "In", "In", "In", "In", "P", "P", "P", "P", "P", "P", "In", "In", "In", "In", "In", "In", "P", "P", "P", "P", "P", "P", "In", "In", "In", "In", "In", "In", "P", "P", "P", "P", "P", "P", "In", "In", "In", "In", "In", "In", "P", "P", "P", "P", "P", "P", "In", "In", "In", "In", "In", "In", "P", "P", "P", "P", "P", "P", "In", "In", "In", "In", "In", "In", "P", "P", "P", "P", "P", "P", "Ni", "Ni", "Ni", "Ni", "Ni", "Ni", "Ga", "Ga", "Ga", "Ga", "Ga", "Ga", "Ni", "Ni", "Ni", "Ni", "Ni", "Ni", "Ni", "Ni", "Ni", "Ni", "Ni", "Ni", "Ga", "Ga", "Ga", "Ga", "Ga", "Ga", "Ni", "Ni", "Ni", "Ni", "Ni", "Ni", "Ga", "Ga", "Ga", "Ga", "Ga", "Ga", "Ni", "Ni", "Ni", "Ni", "Ni", "Ni", "Ni", "Ni", "Ni", "Ni", "Ni", "Ni", "Ga", "Ga", "Ga", "Ga", "Ga", "Ga", "Ni", "Ni", "Ni", "Ni", "Ni", "Ni", "Ni", "Ni", "Ni", "Ni", "Ni", "Ni", "Ga", "Ga", "Ga", "Ga", "Ga", "Ga", "Ni", "Ni", "Ni", "Ni", "Ni", "Ni", "Ga", "Ga", "Ga", "Ga", "Ga", "Ga", "Ni", "Ni", "Ni", "Ni", "Ni", "Ni"], "cartesian_positions_angstrom": [[1.611, 3.579, -15.792], [7.129, 5.617, -15.773], [4.398, 1.454, -15.76], [7.115, 11.892, -15.727], [1.602, 9.77, -15.718], [4.399, 7.716, -15.68], [0.164, 7.673, -15.535], [0.144, 1.356, -15.521], [5.756, 3.46, -15.528], [2.918, 11.844, -15.497], [2.953, 5.598, -15.474], [5.665, 9.726, -15.416], [2.266, 1.569, -14.57], [7.79, 9.811, -14.444], [0.83, 5.587, -14.419], [3.702, 3.572, -14.408], [2.219, 7.658, -14.335], [0.838, 11.833, -14.338], [4.995, 11.882, -14.285], [7.931, 3.41, -14.305], [6.434, 1.399, -14.277], [5.072, 5.665, -14.223], [3.585, 9.798, -14.139], [6.608, 7.603, -14.097], [7.172, 5.416, -13.53], [4.321, 1.509, -13.208], [1.462, 9.648, -13.169], [4.332, 7.729, -13.183], [7.064, 11.865, -13.167], [1.649, 3.732, -13.152], [2.861, 12.243, -13.052], [5.904, 3.681, -12.99], [2.837, 5.767, -12.855], [5.819, 9.775, -12.845], [1.172, 1.579, -12.407], [7.68, 8.685, -12.459], [7.423, 2.132, -12.439], [0.106, 6.674, -12.351], [3.975, 10.673, -12.129], [0.832, 12.003, -12.05], [4.685, 5.243, -11.919], [3.66, 3.31, -11.9], [1.786, 6.135, -10.495], [6.728, 6.192, -10.424], [5.659, 2.31, -10.419], [6.196, 10.368, -10.372], [2.134, 10.41, -10.239], [2.322, 2.043, -10.176], [6.221, 0.063, -9.044], [2.053, 8.235, -8.917], [6.226, 8.284, -8.908], [2.042, 4.204, -8.79], [6.317, 4.201, -8.802], [2.145, 12.482, -8.735], [4.267, 12.507, -7.337], [4.187, 4.242, -7.396], [4.142, 8.323, -7.415], [-0.064, 12.531, -7.446], [0.003, 4.142, -7.3], [-0.032, 8.348, -7.402], [4.188, 2.116, -5.918], [4.17, 6.284, -5.883], [4.185, 10.403, -5.906], [-0.006, 2.039, -5.885], [-0.007, 6.276, -5.89], [-0.014, 10.446, -5.934], [6.262, 10.436, -4.428], [6.262, 2.087, -4.428], [6.262, 6.262, -4.428], [2.087, 10.436, -4.428], [2.087, 2.087, -4.428], [2.087, 6.262, -4.428], [6.262, 0.0, -2.952], [6.262, 4.174, -2.952], [6.262, 8.349, -2.952], [2.087, 0.0, -2.952], [2.087, 4.174, -2.952], [2.087, 8.349, -2.952], [0.0, 8.349, -1.476], [0.0, 12.524, -1.476], [0.0, 4.174, -1.476], [4.174, 8.349, -1.476], [4.174, 12.524, -1.476], [4.174, 4.174, -1.476], [0.0, 10.436, 0.0], [0.0, 2.087, 0.0], [0.0, 6.262, 0.0], [4.174, 10.436, 0.0], [4.174, 2.087, 0.0], [4.174, 6.262, 0.0], [2.087, 6.262, 1.476], [2.087, 10.436, 1.476], [2.087, 2.087, 1.476], [6.262, 6.262, 1.476], [6.262, 10.436, 1.476], [6.262, 2.087, 1.476], [2.087, 8.349, 2.952], [2.087, 0.0, 2.952], [2.087, 4.174, 2.952], [6.262, 8.349, 2.952], [6.262, 0.0, 2.952], [6.262, 4.174, 2.952], [4.174, 4.174, 4.428], [4.174, 8.349, 4.428], [4.174, 12.524, 4.428], [0.0, 4.174, 4.428], [0.0, 8.349, 4.428], [0.0, 0.0, 4.428], [4.214, 6.251, 5.908], [4.164, 10.44, 5.864], [4.237, 2.088, 5.931], [0.022, 6.266, 5.904], [-0.046, 10.43, 5.937], [-0.036, 2.091, 5.888], [6.313, 2.091, 7.491], [6.304, 6.282, 7.402], [6.172, 10.447, 7.415], [2.076, 2.044, 7.282], [2.117, 6.28, 7.365], [2.107, 10.417, 7.34], [1.998, -0.001, 8.783], [2.134, 4.12, 8.763], [2.115, 8.346, 8.852], [6.11, 8.337, 8.895], [6.262, 12.507, 8.966], [6.49, 4.24, 8.972], [8.296, 8.909, 10.115], [4.255, 4.177, 10.134], [4.051, 0.173, 10.269], [0.039, 11.845, 10.388], [4.075, 8.331, 10.565], [0.302, 4.19, 10.54], [3.11, 5.966, 11.832], [4.607, 2.27, 11.882], [8.355, 1.686, 11.906], [5.781, 10.285, 11.96], [8.138, 7.468, 12.28], [2.812, 11.513, 12.34], [1.076, 5.774, 12.614], [3.873, 9.702, 12.786], [3.722, 4.078, 12.795], [0.913, 12.426, 12.844], [6.302, 8.34, 12.952], [6.477, 2.0, 12.936], [2.314, 2.034, 13.105], [7.971, 10.436, 13.168], [5.218, 6.22, 13.139], [2.274, 8.09, 13.176], [7.878, 4.078, 13.189], [5.187, 12.447, 13.182], [1.776, 10.329, 14.163], [7.304, 6.242, 14.158], [3.097, 6.089, 14.207], [0.242, 1.99, 14.233], [0.249, 8.367, 14.264], [5.826, 10.376, 14.296], [3.064, 12.481, 14.295], [4.406, 2.059, 14.251], [5.825, 4.163, 14.285], [1.684, 4.033, 14.365], [7.224, 12.451, 14.398], [4.412, 8.159, 14.512], [1.006, 6.209, 15.368], [0.999, 12.45, 15.437], [3.78, 10.379, 15.46], [6.523, 2.074, 15.438], [3.786, 4.105, 15.465], [6.556, 8.305, 15.476], [7.934, 10.352, 15.688], [7.894, 4.101, 15.661], [2.318, 1.971, 15.68], [2.31, 8.23, 15.7], [5.154, 6.128, 15.707], [5.102, 12.442, 15.698], [7.114, 12.272, 16.889], [7.144, 6.001, 16.879], [4.315, 1.834, 16.872], [1.562, 10.164, 16.872], [4.33, 8.074, 16.938], [1.54, 3.915, 16.88], [5.733, 10.173, 16.875], [5.727, 3.914, 16.91], [2.928, 12.252, 16.886], [0.15, 8.071, 16.875], [2.934, 5.984, 16.836], [0.142, 1.827, 16.839], [0.754, 12.077, 18.085], [0.764, 5.82, 18.104], [6.307, 1.659, 18.084], [3.54, 10.006, 18.095], [6.334, 7.904, 18.104], [3.531, 3.741, 18.098], [7.683, 9.95, 18.307], [7.678, 3.69, 18.315], [4.891, 12.047, 18.308], [2.104, 7.857, 18.311], [4.892, 5.782, 18.315], [2.094, 1.609, 18.299], [6.991, 12.074, 19.455], [7.0, 5.807, 19.478], [4.208, 1.647, 19.456], [1.442, 9.983, 19.457], [4.209, 7.898, 19.469], [1.432, 3.722, 19.471], [5.606, 9.986, 19.448], [5.604, 3.735, 19.477], [2.827, 12.081, 19.456], [0.044, 7.892, 19.472], [2.826, 5.809, 19.464], [0.027, 1.635, 19.435], [0.754, 12.114, 20.598], [0.76, 5.832, 20.63], [6.313, 1.685, 20.607], [3.55, 10.026, 20.611], [6.315, 7.925, 20.617], [3.54, 3.764, 20.628], [7.667, 9.965, 20.807], [7.681, 3.716, 20.836], [4.896, 12.085, 20.842], [2.108, 7.867, 20.836], [4.882, 5.812, 20.844], [2.103, 1.628, 20.811], [6.894, 11.877, 22.034], [6.868, 5.631, 22.055], [4.067, 1.47, 22.056], [1.316, 9.805, 21.988], [4.079, 7.707, 22.066], [1.337, 3.529, 22.065], [5.503, 9.8, 22.027], [5.486, 3.571, 22.077], [2.716, 11.903, 22.033], [8.268, 7.701, 22.059], [2.712, 5.623, 22.094], [8.273, 1.472, 22.01]]}}, {"contact_face": "(201)", "contact_strains_percent": [0.2, -6.2], "area_angstrom2": 104.6, "formula": "Ga43In48Ni76P54", "electron_barrier_eV": 0.47, "hole_barrier_eV": 0.87, "interface_energy_J_per_m2": 0.89, "rough_electron_barriers_at_the_semiconductors_upper_and_lower_faces_from_the_field_in_its_middle_eV": [0.39, 0.54], "k_mesh": [4, 2, 1], "largest_force_eV_per_angstrom": 0.071, "relaxation_settled": true, "thickest_mixed_layer_angstrom": 2.0, "contact_atoms": 119, "contact_atoms_over_3.6_angstrom_from_the_semiconductors": 68, "structure_from_the_learned_potential": {"lattice_angstrom": [[4.174, 4.174, 0.0], [-12.523, 12.523, 0.0], [-1.991, 1.146, 37.292]], "species": ["Ni", "Ni", "Ni", "Ga", "Ni", "Ga", "Ga", "Ni", "Ni", "Ni", "Ni", "Ni", "Ga", "Ga", "Ga", "Ni", "Ga", "Ni", "Ga", "Ni", "Ni", "Ga", "Ni", "Ni", "P", "P", "Ni", "Ga", "Ni", "Ni", "Ni", "Ni", "Ni", "Ni", "P", "Ni", "P", "P", "Ni", "P", "Ni", "In", "In", "In", "In", "In", "In", "P", "P", "P", "P", "P", "P", "In", "In", "In", "In", "In", "In", "P", "P", "P", "P", "P", "P", "In", "In", "In", "In", "In", "In", "P", "P", "P", "P", "P", "P", "In", "In", "In", "In", "In", "In", "P", "P", "P", "P", "P", "P", "In", "In", "In", "In", "In", "In", "P", "P", "P", "P", "P", "P", "In", "In", "In", "In", "In", "In", "P", "P", "P", "P", "P", "P", "In", "In", "In", "In", "In", "In", "P", "P", "P", "P", "P", "P", "In", "In", "In", "In", "In", "In", "P", "P", "P", "P", "P", "P", "Ni", "Ni", "Ni", "Ni", "Ga", "Ni", "Ni", "Ga", "Ga", "Ga", "Ga", "Ga", "Ni", "Ni", "Ni", "Ni", "Ni", "Ni", "Ga", "Ga", "Ga", "Ni", "Ni", "Ni", "Ga", "Ga", "Ni", "Ga", "Ni", "Ga", "Ni", "Ni", "Ni", "Ga", "Ni", "Ga", "Ni", "Ni", "Ni", "Ni", "Ni", "Ni", "Ga", "Ga", "Ga", "Ni", "Ni", "Ni", "Ga", "Ga", "Ga", "Ni", "Ni", "Ni", "Ni", "Ni", "Ni", "Ga", "Ga", "Ga", "Ni", "Ni", "Ni", "Ni", "Ni", "Ni", "Ga", "Ga", "Ga", "Ni", "Ni", "Ni", "Ga", "Ga", "Ga", "Ni", "Ni", "Ni", "Ni", "Ni", "Ni", "Ga", "Ga", "Ga"], "cartesian_positions_angstrom": [[-6.812, 8.889, -15.487], [-9.714, 14.411, -15.424], [0.149, 7.559, -15.362], [-2.9, 10.728, -15.286], [-6.493, 11.463, -15.334], [-0.348, 5.183, -15.247], [-9.954, 12.072, -15.294], [3.232, 4.537, -15.148], [-3.5, 5.932, -15.056], [-6.112, 13.925, -15.215], [-3.169, 8.429, -15.028], [-0.764, 2.905, -14.979], [-7.906, 15.219, -14.177], [-8.156, 10.35, -14.12], [1.467, 3.27, -14.026], [-4.509, 12.093, -14.099], [-5.184, 9.758, -14.002], [-5.252, 7.41, -13.899], [-1.031, 8.996, -13.827], [1.331, 6.035, -13.803], [-8.131, 12.846, -13.832], [-2.37, 4.311, -13.618], [-1.52, 6.628, -13.541], [-11.295, 13.274, -13.623], [-0.78, 1.498, -13.22], [-3.333, 8.02, -12.89], [-2.94, 10.2, -12.881], [-6.044, 13.625, -12.832], [-6.403, 11.299, -12.684], [-7.04, 8.817, -12.544], [-9.515, 14.586, -12.506], [-3.794, 6.027, -12.353], [-0.322, 3.409, -12.343], [0.232, 7.726, -12.036], [-0.004, 5.604, -12.011], [2.036, 4.439, -11.977], [-8.305, 16.336, -11.968], [-4.344, 11.525, -11.886], [-8.603, 10.834, -11.809], [-8.371, 12.963, -11.594], [-10.508, 12.556, -11.145], [-5.736, 6.147, -10.637], [1.297, 2.38, -10.44], [-2.248, 6.246, -10.38], [-1.885, 2.435, -10.362], [-6.491, 10.322, -10.296], [-6.292, 14.305, -10.132], [-2.042, 8.382, -8.974], [-6.178, 8.172, -8.969], [2.044, 4.357, -8.95], [-10.526, 12.519, -8.909], [-2.094, 4.315, -8.712], [-6.247, 12.302, -8.647], [-4.055, 12.437, -7.368], [-8.444, 12.508, -7.376], [-0.061, 8.374, -7.36], [-4.127, 8.355, -7.456], [4.105, 4.176, -7.427], [0.043, 4.248, -7.341], [-8.35, 10.392, -5.92], [-8.368, 14.618, -5.918], [-4.175, 6.297, -5.911], [-4.154, 10.375, -5.891], [0.004, 2.099, -5.928], [-0.0, 6.31, -5.868], [-6.262, 6.262, -4.428], [-6.262, 10.436, -4.428], [2.087, 6.262, -4.428], [-2.087, 6.262, -4.428], [-6.262, 14.611, -4.428], [-10.436, 14.611, -4.428], [-6.262, 8.349, -2.952], [-6.262, 12.524, -2.952], [-2.087, 4.174, -2.952], [-2.087, 8.349, -2.952], [-10.436, 12.524, -2.952], [2.087, 4.174, -2.952], [0.0, 8.349, -1.476], [-4.174, 8.349, -1.476], [4.174, 4.174, -1.476], [0.0, 4.174, -1.476], [-4.174, 12.524, -1.476], [-8.349, 12.524, -1.476], [-4.174, 6.262, 0.0], [-4.174, 10.436, 0.0], [0.0, 2.087, 0.0], [0.0, 6.262, 0.0], [-8.349, 10.436, 0.0], [-8.349, 14.611, 0.0], [2.087, 6.262, 1.476], [-2.087, 6.262, 1.476], [-6.262, 14.611, 1.476], [-10.436, 14.611, 1.476], [-2.087, 10.436, 1.476], [-6.262, 10.436, 1.476], [-2.087, 4.174, 2.952], [-2.087, 8.349, 2.952], [-10.436, 12.524, 2.952], [2.087, 4.174, 2.952], [-6.262, 8.349, 2.952], [-6.262, 12.524, 2.952], [4.174, 4.174, 4.428], [0.0, 4.174, 4.428], [-4.174, 12.524, 4.428], [-8.349, 12.524, 4.428], [0.0, 8.349, 4.428], [-4.174, 8.349, 4.428], [-0.022, 2.097, 5.935], [0.065, 6.271, 5.902], [-8.338, 10.427, 5.911], [-8.37, 14.612, 5.906], [-4.157, 6.263, 5.916], [-4.224, 10.422, 5.884], [-6.27, 14.567, 7.346], [-10.451, 14.67, 7.396], [-2.138, 10.389, 7.317], [-6.266, 10.384, 7.424], [2.091, 6.308, 7.479], [-2.014, 6.306, 7.348], [-10.445, 12.508, 8.764], [-6.228, 12.499, 8.863], [-6.322, 8.241, 8.843], [-2.066, 8.368, 8.863], [-2.046, 4.294, 8.898], [2.065, 4.198, 8.962], [-8.378, 12.446, 10.239], [-4.188, 7.87, 10.265], [-12.459, 12.503, 10.342], [-4.165, 4.75, 10.341], [-4.162, 12.402, 10.452], [-0.032, 4.297, 10.521], [-5.151, 10.142, 11.527], [1.23, 6.632, 11.696], [-8.235, 14.511, 11.778], [-8.705, 10.427, 11.986], [0.612, 2.001, 12.006], [-2.091, 8.145, 12.362], [-1.106, 3.149, 12.793], [-6.897, 9.45, 12.803], [-4.042, 8.844, 12.862], [-0.046, 7.965, 12.891], [-4.258, 6.36, 12.936], [-6.45, 14.352, 13.026], [-9.994, 14.92, 13.018], [-3.166, 11.197, 13.047], [2.62, 4.875, 13.103], [-6.834, 11.998, 13.156], [-0.452, 5.488, 13.118], [-10.113, 12.56, 13.231], [0.51, 1.411, 14.171], [-1.822, 9.464, 14.143], [-2.207, 6.941, 14.16], [-4.795, 12.612, 14.242], [-8.625, 10.906, 14.258], [0.88, 3.859, 14.334], [-8.091, 15.793, 14.374], [-2.524, 4.639, 14.353], [-5.247, 10.26, 14.452], [-5.618, 7.833, 14.481], [1.308, 6.441, 14.492], [-8.323, 13.458, 14.543], [-10.229, 14.787, 15.614], [-6.213, 14.058, 15.635], [-4.136, 6.059, 15.588], [-0.49, 7.843, 15.594], [-3.312, 10.928, 15.642], [-3.509, 8.466, 15.605], [2.791, 4.652, 15.629], [-6.789, 11.685, 15.68], [-10.288, 12.311, 15.669], [-7.321, 9.283, 15.684], [-0.616, 5.335, 15.652], [-0.806, 2.866, 15.658], [-5.254, 9.872, 16.847], [-2.593, 4.271, 16.768], [-8.12, 15.419, 16.768], [-2.205, 6.799, 16.862], [0.564, 1.228, 16.866], [-4.865, 12.404, 16.947], [-5.606, 7.52, 16.929], [1.253, 6.104, 16.928], [-8.402, 13.102, 16.934], [-1.797, 9.338, 17.024], [0.928, 3.75, 17.062], [-8.684, 10.759, 17.058], [-3.534, 10.766, 18.22], [-0.884, 5.16, 18.195], [-10.576, 12.14, 18.176], [-3.716, 8.27, 18.194], [-1.027, 2.678, 18.199], [-6.484, 13.845, 18.179], [-0.304, 7.554, 18.187], [-10.054, 14.519, 18.162], [-7.126, 8.986, 18.248], [-3.892, 5.774, 18.194], [3.024, 4.376, 18.181], [-6.59, 11.38, 18.243], [-5.639, 7.208, 19.36], [1.191, 5.786, 19.356], [-8.474, 12.757, 19.308], [-2.588, 4.139, 19.52], [-8.136, 15.265, 19.44], [-5.218, 9.752, 19.554], [-1.831, 9.012, 19.459], [0.869, 3.441, 19.47], [-8.736, 10.416, 19.445], [-2.187, 6.666, 19.607], [0.562, 1.104, 19.585], [-4.844, 12.258, 19.638], [-3.92, 8.098, 20.764], [-1.276, 2.509, 20.778], [-6.719, 13.617, 20.678], [-4.163, 5.618, 20.745], [2.775, 4.206, 20.707], [-6.841, 11.177, 20.765], [-0.694, 4.889, 20.838], [-10.376, 11.83, 20.681], [-3.256, 10.486, 20.847], [-0.139, 7.269, 20.792], [-9.867, 14.226, 20.716], [-6.909, 8.689, 20.838]]}, "structure_relaxed_in_r2scan": {"lattice_angstrom": [[4.174, 4.174, 0.0], [-12.523, 12.523, 0.0], [-1.993, 1.177, 37.329]], "species": ["Ni", "Ni", "Ni", "Ga", "Ni", "Ga", "Ga", "Ni", "Ni", "Ni", "Ni", "Ni", "Ga", "Ga", "Ga", "Ni", "Ga", "Ni", "Ga", "Ni", "Ni", "Ga", "Ni", "Ni", "P", "P", "Ni", "Ga", "Ni", "Ni", "Ni", "Ni", "Ni", "Ni", "P", "Ni", "P", "P", "Ni", "P", "Ni", "In", "In", "In", "In", "In", "In", "P", "P", "P", "P", "P", "P", "In", "In", "In", "In", "In", "In", "P", "P", "P", "P", "P", "P", "In", "In", "In", "In", "In", "In", "P", "P", "P", "P", "P", "P", "In", "In", "In", "In", "In", "In", "P", "P", "P", "P", "P", "P", "In", "In", "In", "In", "In", "In", "P", "P", "P", "P", "P", "P", "In", "In", "In", "In", "In", "In", "P", "P", "P", "P", "P", "P", "In", "In", "In", "In", "In", "In", "P", "P", "P", "P", "P", "P", "In", "In", "In", "In", "In", "In", "P", "P", "P", "P", "P", "P", "Ni", "Ni", "Ni", "Ni", "Ga", "Ni", "Ni", "Ga", "Ga", "Ga", "Ga", "Ga", "Ni", "Ni", "Ni", "Ni", "Ni", "Ni", "Ga", "Ga", "Ga", "Ni", "Ni", "Ni", "Ga", "Ga", "Ni", "Ga", "Ni", "Ga", "Ni", "Ni", "Ni", "Ga", "Ni", "Ga", "Ni", "Ni", "Ni", "Ni", "Ni", "Ni", "Ga", "Ga", "Ga", "Ni", "Ni", "Ni", "Ga", "Ga", "Ga", "Ni", "Ni", "Ni", "Ni", "Ni", "Ni", "Ga", "Ga", "Ga", "Ni", "Ni", "Ni", "Ni", "Ni", "Ni", "Ga", "Ga", "Ga", "Ni", "Ni", "Ni", "Ga", "Ga", "Ga", "Ni", "Ni", "Ni", "Ni", "Ni", "Ni", "Ga", "Ga", "Ga"], "cartesian_positions_angstrom": [[-6.822, 8.873, -15.524], [-9.722, 14.4, -15.438], [0.135, 7.535, -15.376], [-2.885, 10.702, -15.304], [-6.488, 11.463, -15.326], [-0.386, 5.172, -15.236], [-9.951, 12.069, -15.304], [3.237, 4.518, -15.128], [-3.517, 5.901, -15.063], [-6.105, 13.929, -15.203], [-3.162, 8.406, -15.004], [-0.783, 2.896, -14.957], [-7.909, 15.185, -14.189], [-8.147, 10.338, -14.131], [1.443, 3.25, -14.024], [-4.493, 12.087, -14.12], [-5.172, 9.75, -14.021], [-5.25, 7.412, -13.925], [-1.024, 8.97, -13.802], [1.354, 6.007, -13.844], [-8.146, 12.812, -13.796], [-2.389, 4.296, -13.578], [-1.58, 6.627, -13.571], [-11.297, 13.242, -13.622], [-0.768, 1.499, -13.188], [-3.35, 8.047, -12.847], [-2.922, 10.244, -12.88], [-6.035, 13.589, -12.814], [-6.375, 11.258, -12.677], [-7.02, 8.787, -12.574], [-9.52, 14.563, -12.526], [-3.81, 6.043, -12.352], [-0.326, 3.407, -12.319], [0.196, 7.694, -12.021], [0.016, 5.59, -12.085], [2.046, 4.414, -11.993], [-8.293, 16.3, -11.993], [-4.346, 11.552, -11.883], [-8.586, 10.835, -11.824], [-8.377, 12.974, -11.537], [-10.519, 12.549, -11.145], [-5.728, 6.151, -10.626], [1.305, 2.369, -10.445], [-2.224, 6.271, -10.408], [-1.969, 2.46, -10.413], [-6.54, 10.318, -10.284], [-6.309, 14.33, -10.145], [-2.039, 8.388, -8.96], [-6.176, 8.183, -8.96], [2.046, 4.37, -8.971], [-10.537, 12.534, -8.889], [-2.088, 4.336, -8.731], [-6.234, 12.319, -8.659], [-4.052, 12.442, -7.361], [-8.43, 12.535, -7.377], [-0.048, 8.382, -7.363], [-4.123, 8.362, -7.448], [4.087, 4.195, -7.422], [0.044, 4.262, -7.354], [-8.35, 10.408, -5.925], [-8.367, 14.635, -5.913], [-4.175, 6.302, -5.906], [-4.155, 10.383, -5.885], [0.002, 2.116, -5.923], [0.002, 6.317, -5.868], [-6.262, 6.262, -4.428], [-6.262, 10.436, -4.428], [2.087, 6.262, -4.428], [-2.087, 6.262, -4.428], [-6.262, 14.611, -4.428], [-10.436, 14.611, -4.428], [-6.262, 8.349, -2.952], [-6.262, 12.524, -2.952], [-2.087, 4.174, -2.952], [-2.087, 8.349, -2.952], [-10.436, 12.524, -2.952], [2.087, 4.174, -2.952], [0.0, 8.349, -1.476], [-4.174, 8.349, -1.476], [4.174, 4.174, -1.476], [0.0, 4.174, -1.476], [-4.174, 12.524, -1.476], [-8.349, 12.524, -1.476], [-4.174, 6.262, 0.0], [-4.174, 10.436, 0.0], [0.0, 2.087, 0.0], [0.0, 6.262, 0.0], [-8.349, 10.436, 0.0], [-8.349, 14.611, 0.0], [2.087, 6.262, 1.476], [-2.087, 6.262, 1.476], [-6.262, 14.611, 1.476], [-10.436, 14.611, 1.476], [-2.087, 10.436, 1.476], [-6.262, 10.436, 1.476], [-2.087, 4.174, 2.952], [-2.087, 8.349, 2.952], [-10.436, 12.524, 2.952], [2.087, 4.174, 2.952], [-6.262, 8.349, 2.952], [-6.262, 12.524, 2.952], [4.174, 4.174, 4.428], [0.0, 4.174, 4.428], [-4.174, 12.524, 4.428], [-8.349, 12.524, 4.428], [0.0, 8.349, 4.428], [-4.174, 8.349, 4.428], [-0.026, 2.095, 5.933], [0.061, 6.272, 5.896], [-8.329, 10.428, 5.911], [-8.364, 14.613, 5.904], [-4.158, 6.264, 5.911], [-4.219, 10.425, 5.877], [-6.262, 14.559, 7.348], [-10.448, 14.669, 7.385], [-2.137, 10.384, 7.311], [-6.254, 10.389, 7.426], [2.083, 6.309, 7.474], [-2.015, 6.313, 7.346], [-10.431, 12.509, 8.766], [-6.204, 12.498, 8.878], [-6.307, 8.24, 8.834], [-2.061, 8.371, 8.864], [-2.05, 4.294, 8.892], [2.052, 4.194, 8.954], [-8.362, 12.451, 10.238], [-4.181, 7.892, 10.273], [-12.459, 12.513, 10.31], [-4.156, 4.768, 10.34], [-4.127, 12.404, 10.468], [-0.04, 4.241, 10.523], [-5.172, 10.144, 11.534], [1.261, 6.594, 11.637], [-8.245, 14.542, 11.747], [-8.721, 10.432, 11.975], [0.596, 1.974, 11.995], [-2.064, 8.076, 12.349], [-1.138, 3.143, 12.793], [-6.91, 9.438, 12.796], [-4.029, 8.834, 12.842], [0.03, 7.969, 12.828], [-4.252, 6.355, 12.897], [-6.472, 14.341, 13.0], [-10.005, 14.891, 12.997], [-3.146, 11.19, 13.017], [2.591, 4.867, 13.09], [-6.83, 12.003, 13.135], [-0.438, 5.499, 13.092], [-10.122, 12.549, 13.256], [0.491, 1.401, 14.172], [-1.8, 9.435, 14.098], [-2.201, 6.912, 14.158], [-4.798, 12.611, 14.244], [-8.625, 10.902, 14.231], [0.866, 3.854, 14.343], [-8.113, 15.774, 14.344], [-2.518, 4.625, 14.341], [-5.243, 10.258, 14.413], [-5.606, 7.823, 14.477], [1.3, 6.434, 14.529], [-8.329, 13.443, 14.566], [-10.25, 14.786, 15.615], [-6.21, 14.054, 15.623], [-4.138, 6.056, 15.6], [-0.504, 7.848, 15.588], [-3.307, 10.916, 15.628], [-3.489, 8.467, 15.576], [2.786, 4.64, 15.64], [-6.791, 11.675, 15.678], [-10.301, 12.31, 15.68], [-7.323, 9.277, 15.663], [-0.62, 5.326, 15.661], [-0.806, 2.863, 15.669], [-5.255, 9.862, 16.812], [-2.601, 4.262, 16.762], [-8.125, 15.411, 16.749], [-2.21, 6.81, 16.859], [0.555, 1.23, 16.88], [-4.861, 12.408, 16.935], [-5.607, 7.523, 16.92], [1.243, 6.1, 16.944], [-8.402, 13.096, 16.944], [-1.804, 9.346, 17.036], [0.929, 3.751, 17.092], [-8.686, 10.757, 17.057], [-3.552, 10.773, 18.22], [-0.916, 5.174, 18.215], [-10.592, 12.144, 18.184], [-3.724, 8.276, 18.196], [-1.036, 2.688, 18.222], [-6.482, 13.846, 18.186], [-0.31, 7.562, 18.202], [-10.05, 14.524, 18.178], [-7.128, 8.99, 18.24], [-3.878, 5.777, 18.207], [3.033, 4.377, 18.198], [-6.572, 11.377, 18.241], [-5.646, 7.217, 19.352], [1.182, 5.795, 19.366], [-8.478, 12.76, 19.315], [-2.601, 4.15, 19.553], [-8.134, 15.272, 19.459], [-5.226, 9.757, 19.562], [-1.838, 9.018, 19.47], [0.855, 3.459, 19.502], [-8.73, 10.42, 19.446], [-2.195, 6.686, 19.643], [0.567, 1.125, 19.603], [-4.84, 12.269, 19.656], [-3.943, 8.11, 20.795], [-1.299, 2.522, 20.82], [-6.738, 13.635, 20.692], [-4.188, 5.632, 20.765], [2.781, 4.216, 20.721], [-6.845, 11.194, 20.784], [-0.719, 4.91, 20.878], [-10.369, 11.849, 20.7], [-3.261, 10.487, 20.849], [-0.138, 7.274, 20.838], [-9.854, 14.243, 20.749], [-6.891, 8.692, 20.866]]}}, {"contact_face": "(021)", "contact_strains_percent": [6.3, -6.5], "area_angstrom2": 69.7, "formula": "Ga30In32Ni58P39", "electron_barrier_eV": 0.4, "hole_barrier_eV": 0.93, "interface_energy_J_per_m2": 0.63, "rough_electron_barriers_at_the_semiconductors_upper_and_lower_faces_from_the_field_in_its_middle_eV": [0.45, 0.35], "k_mesh": [4, 2, 1], "largest_force_eV_per_angstrom": 0.051, "relaxation_settled": true, "thickest_mixed_layer_angstrom": 0.1, "contact_atoms": 88, "contact_atoms_over_3.6_angstrom_from_the_semiconductors": 56, "structure_from_the_learned_potential": {"lattice_angstrom": [[4.174, 4.174, 0.0], [-8.349, 8.349, 0.0], [1.525, -4.167, 40.085]], "species": ["Ni", "Ni", "Ni", "Ni", "Ni", "Ni", "Ni", "Ni", "Ga", "Ga", "Ga", "Ni", "Ni", "Ga", "Ga", "Ga", "Ni", "Ni", "Ni", "Ni", "Ni", "Ni", "Ni", "Ni", "P", "P", "P", "P", "P", "In", "In", "In", "In", "P", "P", "P", "P", "In", "In", "In", "In", "P", "P", "P", "P", "In", "In", "In", "In", "P", "P", "P", "P", "In", "In", "In", "In", "P", "P", "P", "P", "In", "In", "In", "In", "P", "P", "P", "P", "In", "In", "In", "In", "P", "P", "P", "P", "In", "In", "In", "In", "P", "P", "P", "P", "In", "In", "In", "In", "P", "P", "P", "P", "P", "Ni", "P", "Ni", "Ni", "Ni", "Ni", "Ni", "Ni", "Ni", "Ga", "Ga", "Ga", "Ni", "Ga", "Ni", "Ga", "Ga", "Ni", "Ni", "Ni", "Ni", "Ni", "Ni", "Ni", "Ni", "Ga", "Ga", "Ni", "Ni", "Ga", "Ga", "Ga", "Ga", "Ni", "Ni", "Ni", "Ni", "Ni", "Ni", "Ni", "Ni", "Ga", "Ga", "Ni", "Ni", "Ga", "Ga", "Ga", "Ga", "Ni", "Ni", "Ni", "Ni", "Ni", "Ni", "Ni", "Ni", "Ga", "Ga", "Ni", "Ni", "Ga", "Ga", "Ga", "Ga"], "cartesian_positions_angstrom": [[0.91, 1.38, -15.79], [-1.248, 7.568, -15.766], [-3.68, 6.86, -15.781], [-4.758, 10.028, -15.759], [-2.776, 3.77, -15.713], [-2.061, 10.364, -15.766], [2.599, 4.738, -15.669], [0.1, 4.021, -15.652], [-3.645, 11.877, -14.636], [-1.704, 5.536, -14.492], [-4.566, 5.107, -14.454], [-5.421, 8.116, -14.441], [0.685, 6.047, -14.331], [-1.199, 2.487, -14.266], [1.755, 2.925, -14.204], [-3.026, 8.716, -14.224], [-4.722, 10.222, -13.192], [-2.978, 3.983, -13.06], [-0.002, 4.138, -13.028], [3.153, 4.531, -13.046], [-3.51, 6.607, -12.981], [-1.175, 7.47, -12.953], [-6.211, 6.47, -12.7], [-6.931, 9.057, -12.636], [-4.847, 8.224, -12.284], [0.393, 6.111, -12.135], [-0.094, 2.232, -11.958], [-4.571, 5.066, -11.814], [-3.919, 11.529, -11.711], [-2.083, 6.27, -10.731], [-6.19, 10.411, -10.425], [-2.025, 2.098, -10.26], [-2.14, 10.378, -10.056], [-2.08, 4.29, -8.97], [2.085, 4.135, -8.87], [-2.164, 8.168, -8.858], [-6.189, 8.399, -8.767], [4.174, 4.19, -7.38], [-0.031, 4.203, -7.419], [-0.0, 8.341, -7.465], [-4.148, 8.318, -7.277], [-0.01, 2.114, -5.927], [0.01, 6.28, -5.933], [-4.181, 6.199, -5.894], [-4.164, 10.453, -5.895], [-2.087, 10.436, -4.428], [-6.262, 10.436, -4.428], [2.087, 6.262, -4.428], [-2.087, 6.262, -4.428], [-6.262, 8.349, -2.952], [2.087, 4.174, -2.952], [-2.087, 4.174, -2.952], [-2.087, 8.349, -2.952], [0.0, 8.349, -1.476], [-4.174, 8.349, -1.476], [4.174, 4.174, -1.476], [0.0, 4.174, -1.476], [-4.174, 6.262, 0.0], [-4.174, 10.436, 0.0], [0.0, 2.087, 0.0], [0.0, 6.262, 0.0], [2.087, 6.262, 1.476], [-2.087, 6.262, 1.476], [-2.087, 10.436, 1.476], [2.087, 2.087, 1.476], [-2.087, 4.174, 2.952], [-2.087, 8.349, 2.952], [-6.262, 8.349, 2.952], [2.087, 4.174, 2.952], [4.174, 4.174, 4.428], [0.0, 4.174, 4.428], [0.0, 8.349, 4.428], [-4.174, 8.349, 4.428], [0.038, 2.078, 5.903], [0.027, 6.247, 5.915], [-4.232, 6.273, 5.888], [-4.181, 10.443, 5.938], [-2.096, 10.5, 7.428], [2.082, 2.098, 7.429], [2.15, 6.211, 7.383], [-2.133, 6.245, 7.299], [-2.033, 8.333, 8.774], [-2.087, 4.167, 8.78], [2.115, 4.145, 8.958], [-6.284, 8.406, 8.991], [0.044, 7.68, 10.159], [-0.051, 4.842, 10.192], [-4.046, 8.465, 10.288], [4.148, 4.187, 10.566], [-3.289, 10.321, 12.093], [-4.205, 7.216, 12.555], [-1.05, 4.601, 12.552], [-1.126, 1.375, 12.61], [-0.182, 8.048, 12.699], [-6.326, 7.935, 12.777], [-6.373, 10.149, 12.814], [-4.784, 11.691, 13.069], [-1.481, 9.757, 13.284], [-2.968, 5.536, 13.284], [-2.424, 2.993, 13.434], [0.194, 2.994, 13.464], [-4.318, 9.188, 13.702], [-0.594, 6.245, 13.876], [1.302, 4.884, 14.597], [-2.446, 7.754, 14.694], [-0.114, 1.138, 14.883], [2.138, 2.108, 14.953], [-5.331, 7.322, 14.991], [-0.046, 8.342, 14.979], [-3.823, 10.929, 15.285], [-1.767, 4.544, 15.268], [0.278, 3.289, 16.216], [-2.28, 2.445, 16.24], [-3.516, 6.157, 16.252], [-1.815, 9.608, 16.282], [-4.264, 8.843, 16.392], [-0.794, 6.443, 16.355], [2.738, 4.051, 16.399], [-6.928, 8.53, 16.447], [-3.893, 4.086, 17.444], [-5.969, 10.365, 17.538], [-1.478, 4.515, 17.653], [-3.558, 10.86, 17.721], [-2.519, 7.728, 17.644], [-0.491, 1.534, 17.68], [-5.312, 7.173, 17.866], [0.882, 5.059, 17.808], [-0.798, 6.57, 18.94], [-7.077, 8.706, 19.002], [-2.294, 2.722, 18.995], [-4.329, 9.017, 19.02], [-3.291, 5.871, 18.987], [2.974, 3.811, 19.046], [-1.64, 9.354, 19.044], [0.486, 3.07, 19.086], [-1.261, 4.559, 20.143], [-3.344, 10.854, 20.191], [1.139, 5.076, 20.345], [-5.1, 7.18, 20.342], [0.101, 8.222, 20.31], [-6.135, 10.302, 20.377], [-2.69, 7.682, 20.498], [-0.616, 1.415, 20.548], [-2.346, 2.918, 21.608], [-4.394, 9.172, 21.649], [0.384, 3.232, 21.706], [-1.7, 9.524, 21.658], [-0.671, 6.386, 21.635], [-6.904, 8.457, 21.708], [-3.174, 5.685, 21.695], [3.097, 3.577, 21.763], [1.372, 5.085, 22.82], [-4.873, 7.181, 22.848], [-0.357, 1.382, 23.05], [-2.458, 7.692, 22.995], [-1.44, 4.55, 22.981], [-3.525, 10.798, 23.047], [-0.052, 8.205, 23.15], [2.038, 1.885, 23.241]]}, "structure_relaxed_in_r2scan": {"lattice_angstrom": [[4.174, 4.174, 0.0], [-8.349, 8.349, 0.0], [1.535, -4.169, 40.094]], "species": ["Ni", "Ni", "Ni", "Ni", "Ni", "Ni", "Ni", "Ni", "Ga", "Ga", "Ga", "Ni", "Ni", "Ga", "Ga", "Ga", "Ni", "Ni", "Ni", "Ni", "Ni", "Ni", "Ni", "Ni", "P", "P", "P", "P", "P", "In", "In", "In", "In", "P", "P", "P", "P", "In", "In", "In", "In", "P", "P", "P", "P", "In", "In", "In", "In", "P", "P", "P", "P", "In", "In", "In", "In", "P", "P", "P", "P", "In", "In", "In", "In", "P", "P", "P", "P", "In", "In", "In", "In", "P", "P", "P", "P", "In", "In", "In", "In", "P", "P", "P", "P", "In", "In", "In", "In", "P", "P", "P", "P", "P", "Ni", "P", "Ni", "Ni", "Ni", "Ni", "Ni", "Ni", "Ni", "Ga", "Ga", "Ga", "Ni", "Ga", "Ni", "Ga", "Ga", "Ni", "Ni", "Ni", "Ni", "Ni", "Ni", "Ni", "Ni", "Ga", "Ga", "Ni", "Ni", "Ga", "Ga", "Ga", "Ga", "Ni", "Ni", "Ni", "Ni", "Ni", "Ni", "Ni", "Ni", "Ga", "Ga", "Ni", "Ni", "Ga", "Ga", "Ga", "Ga", "Ni", "Ni", "Ni", "Ni", "Ni", "Ni", "Ni", "Ni", "Ga", "Ga", "Ni", "Ni", "Ga", "Ga", "Ga", "Ga"], "cartesian_positions_angstrom": [[0.873, 1.41, -15.814], [-1.251, 7.588, -15.764], [-3.667, 6.849, -15.797], [-4.785, 10.034, -15.772], [-2.789, 3.782, -15.714], [-2.078, 10.349, -15.785], [2.604, 4.721, -15.691], [0.075, 4.013, -15.676], [-3.622, 11.888, -14.653], [-1.724, 5.563, -14.503], [-4.595, 5.136, -14.429], [-5.402, 8.103, -14.441], [0.667, 6.043, -14.352], [-1.216, 2.461, -14.262], [1.74, 2.923, -14.214], [-3.025, 8.705, -14.197], [-4.718, 10.226, -13.24], [-2.983, 3.982, -13.081], [-0.024, 4.124, -13.06], [3.183, 4.484, -13.051], [-3.51, 6.605, -12.964], [-1.164, 7.45, -12.93], [-6.177, 6.492, -12.677], [-6.921, 9.03, -12.594], [-4.817, 8.266, -12.242], [0.411, 6.089, -12.147], [-0.091, 2.208, -11.971], [-4.588, 5.053, -11.808], [-3.901, 11.485, -11.719], [-2.107, 6.319, -10.729], [-6.19, 10.399, -10.42], [-2.014, 2.1, -10.265], [-2.132, 10.399, -10.045], [-2.079, 4.309, -8.993], [2.086, 4.134, -8.877], [-2.169, 8.194, -8.844], [-6.192, 8.401, -8.748], [4.169, 4.192, -7.372], [-0.035, 4.207, -7.425], [0.01, 8.342, -7.472], [-4.149, 8.323, -7.259], [-0.013, 2.12, -5.922], [0.01, 6.283, -5.931], [-4.179, 6.197, -5.889], [-4.166, 10.458, -5.883], [-2.087, 10.436, -4.428], [-6.262, 10.436, -4.428], [2.087, 6.262, -4.428], [-2.087, 6.262, -4.428], [-6.262, 8.349, -2.952], [2.087, 4.174, -2.952], [-2.087, 4.174, -2.952], [-2.087, 8.349, -2.952], [0.0, 8.349, -1.476], [-4.174, 8.349, -1.476], [4.174, 4.174, -1.476], [0.0, 4.174, -1.476], [-4.174, 6.262, 0.0], [-4.174, 10.436, 0.0], [0.0, 2.087, 0.0], [0.0, 6.262, 0.0], [2.087, 6.262, 1.476], [-2.087, 6.262, 1.476], [-2.087, 10.436, 1.476], [2.087, 2.087, 1.476], [-2.087, 4.174, 2.952], [-2.087, 8.349, 2.952], [-6.262, 8.349, 2.952], [2.087, 4.174, 2.952], [4.174, 4.174, 4.428], [0.0, 4.174, 4.428], [0.0, 8.349, 4.428], [-4.174, 8.349, 4.428], [0.035, 2.08, 5.902], [0.029, 6.247, 5.913], [-4.217, 6.273, 5.883], [-4.176, 10.443, 5.93], [-2.088, 10.493, 7.418], [2.089, 2.1, 7.425], [2.148, 6.197, 7.399], [-2.125, 6.234, 7.316], [-2.034, 8.338, 8.78], [-2.092, 4.151, 8.794], [2.15, 4.134, 8.977], [-6.27, 8.399, 8.98], [0.029, 7.651, 10.157], [-0.043, 4.828, 10.158], [-4.049, 8.486, 10.285], [4.204, 4.237, 10.589], [-3.262, 10.297, 12.132], [-4.168, 7.231, 12.552], [-1.075, 4.597, 12.534], [-1.175, 1.364, 12.605], [-0.195, 8.023, 12.715], [-6.296, 7.937, 12.689], [-6.368, 10.168, 12.78], [-4.755, 11.668, 13.033], [-1.417, 9.788, 13.244], [-2.962, 5.51, 13.272], [-2.417, 3.005, 13.45], [0.175, 2.981, 13.418], [-4.315, 9.154, 13.736], [-0.568, 6.196, 13.904], [1.339, 4.846, 14.596], [-2.436, 7.751, 14.67], [-0.113, 1.144, 14.856], [2.115, 2.142, 14.934], [-5.377, 7.339, 14.977], [-0.066, 8.333, 14.989], [-3.85, 10.919, 15.286], [-1.798, 4.552, 15.287], [0.258, 3.308, 16.219], [-2.272, 2.425, 16.234], [-3.548, 6.177, 16.24], [-1.86, 9.62, 16.279], [-4.286, 8.836, 16.411], [-0.826, 6.458, 16.369], [2.763, 4.062, 16.416], [-6.962, 8.539, 16.442], [-3.88, 4.09, 17.424], [-5.977, 10.375, 17.519], [-1.469, 4.514, 17.663], [-3.58, 10.874, 17.729], [-2.527, 7.728, 17.632], [-0.493, 1.554, 17.684], [-5.333, 7.165, 17.866], [0.883, 5.058, 17.807], [-0.804, 6.577, 18.934], [-7.077, 8.723, 18.992], [-2.312, 2.731, 18.993], [-4.326, 9.009, 19.016], [-3.29, 5.867, 18.97], [2.967, 3.821, 19.058], [-1.652, 9.344, 19.036], [0.48, 3.074, 19.097], [-1.268, 4.569, 20.141], [-3.343, 10.862, 20.177], [1.136, 5.083, 20.347], [-5.099, 7.172, 20.331], [0.09, 8.23, 20.305], [-6.138, 10.307, 20.38], [-2.694, 7.67, 20.506], [-0.624, 1.42, 20.561], [-2.356, 2.931, 21.603], [-4.392, 9.174, 21.634], [0.383, 3.24, 21.706], [-1.703, 9.523, 21.65], [-0.68, 6.393, 21.629], [-6.909, 8.458, 21.696], [-3.182, 5.677, 21.7], [3.076, 3.583, 21.773], [1.363, 5.099, 22.816], [-4.879, 7.184, 22.829], [-0.354, 1.386, 23.05], [-2.464, 7.696, 22.993], [-1.445, 4.547, 22.982], [-3.551, 10.804, 23.039], [-0.06, 8.197, 23.169], [2.034, 1.882, 23.251]]}}], "notes_on_the_results": {"notes": ["in cells 1, 2, 3 and 4 the two interfaces together are rich in the semiconductor's anions, as the search could choose among a face's endings and add atoms; a real contact with fewer to draw on could have another barrier", "in 3 of its 4 cells the two crystals have mixed, so the interface isn't abrupt: the barrier there is that of the mixed layer found, and not of the contact's own crystal and face, and the interface energy includes the heat of that reaction, as far as this thin cell and short search let it go", "the search could add or remove atoms at the chemical potentials given, as if from a reservoir, and the interface energy includes what that gained; had the two crystals been their only source, with pure elements left over, the same cells would give 1.12 J/m², or less if those elements reacted in turn"]}, "run_times": ["structure search with the learned potential PET-MAD, 5 runs (159 to 234 atoms): 752 to 1,816 s each on 16 vCPUs (AMD EPYC).", "r²SCAN relaxation in our DFT code, 3 runs (221 to 234 atoms): 183 to 485 s each on 60 vCPUs (Intel Xeon).", "r²SCAN single point in our DFT code (231 atoms): 1,183 s on 60 vCPUs (Intel Xeon).", "r²SCAN single point in our DFT code, 2 runs (221 to 234 atoms): 150 to 243 s each on 60 vCPUs (AMD EPYC, Intel Xeon).", "r²SCAN relaxation in our DFT code (159 atoms): 335 s on 16 vCPUs (Intel Xeon).", "r²SCAN single point in our DFT code (159 atoms): 265 s on 16 vCPUs (AMD EPYC)."]}